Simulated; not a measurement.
{"formula": "Zr3TiNb3N8", "space_group": "R-3m", "property": "Bader charges", "method": {"name": "r²SCAN, with Bader's analysis of the density", "program": "our DFT code", "known_error": "In our tests on over 100 crystals, our DFT code's and VASP's mean charges of an element differed by 0.01 e in the median, and by about 0.3 e at most, in perchlorates, where our DFT code's match a calculation with all the electrons."}, "notes": ["Sites are numbered by element in the order of the structure's list, and are given only where an element's atoms differ by 0.05 e or more.", "A Bader charge is not an oxidation state: in a salt it's usually smaller, and in an alloy it also counts how the atoms share the space.", "Our own script averages the atoms' charges, and gives any maximum of the density on a bond between two like atoms of a non-metal or metalloid to those atoms.", "Electrons between the atoms, as in an electride, count as an atom's unless the density has a maximum there."], "values": {"mean_charges_e": {"Zr": 2.13, "Ti": 1.89, "Nb": 2.0, "N": -1.79}, "charges_of_unlike_sites_e": {"N1": -1.9, "N2": -1.75}, "mean_basin_volumes_Å3": {"Zr": 10.9, "Ti": 7.5, "Nb": 11.1, "N": 12.5}}, "structure": {"cell": {"a": 6.236, "c": 15.467}, "sites": [["Zr", "9d", 0.5, 0, 0.5], ["Ti", "3a", 0, 0, 0], ["Nb", "9e", 0.5, 0, 0], ["N", "6c", 0, 0, 0.2511], ["N", "18h", 0.1609, 0.8391, 0.0777]], "relaxed_in": "r²SCAN", "starting_structure": "a calculated one from the Alexandria database"}, "ground_state": {"method": "r²SCAN", "program": "our DFT code", "energy_above_hull_meV_per_atom": 61, "magnetic_order": "none"}, "run_times": {"this_property": ["Our DFT code, r²SCAN single point with Bader charges (15 atoms, 8×8×8 k-mesh): 46 s on 4 vCPUs (Intel Xeon)."]}}